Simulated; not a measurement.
{"formula": "FePtO4", "space_group": "I4_1md", "property": "electric field gradients and quadrupole couplings", "method": {"name": "r²SCAN+U (U = 2.5 eV on Fe)", "program": "dft", "known_error": "In our tests on 74 crystals, none a known magnet or with a U, 83 quadrupole couplings lay typically 10% from the measured ones, but small ones can be far off, and in four salts with nearly degenerate d orbitals Fe's Mössbauer splittings were mostly 1.6 to 3 times too large."}, "notes": ["The gradients are for atoms at rest. Vzz is the tensor's principal value of largest size. A coupling is the size of eQVzz/h, for the isotope's tabulated quadrupole moment Q (Stone, IAEA, INDC(NDS)-0833, 2021). A site's number counts its element's sites in the structure's order.", "Spin–orbit coupling is left out, which can move the gradients at and beside Pt. In our tests it moved some heavy elements' by next to nothing, and Bi's in Bi₂Se₃ by over half.", "The remaining notes are on the crystal's structure and ground state.", "The magnetic orders were compared without spin–orbit coupling, which is strong on Pt, and can change which is lowest.", "r²SCAN+U can choose the wrong magnetic order, or give one to a crystal that really has none."], "caution": "Some of these results are doubtful; see the notes after them.", "structure": {"cell": {"a": 6.414, "c": 6.243}, "sites": [["Fe", "4a", 0, 0, 0], ["Pt", "4a", 0, 0, 0.483], ["O", "8b", 0, 0.1948, 0.7369], ["O", "8b", 0, 0.1955, 0.242]], "relaxed_in": "r²SCAN+U (U = 2.5 eV on Fe)", "starting_structure": "a calculated one from the Alexandria database"}, "values": {"sites": {"Fe": {"Vzz_1e21_V_per_m2": 5.2, "asymmetry": 0.79}, "Pt": {"Vzz_1e21_V_per_m2": null}, "O1": {"Vzz_1e21_V_per_m2": 10.3, "asymmetry": 0.85, "Vzz_axis": "at 24° to its shortest bond (to Pt)", "isotope": "17O", "quadrupole_coupling_size_MHz": 6.37, "highest_NQR_line_MHz": 1.73}, "O2": {"Vzz_1e21_V_per_m2": 11.4, "asymmetry": 0.49, "Vzz_axis": "towards a neighbouring Pt", "isotope": "17O", "quadrupole_coupling_size_MHz": 7.07, "highest_NQR_line_MHz": 2.03}}}, "ground_state": {"method": "r²SCAN+U", "program": "dft", "energy_above_hull_meV_per_atom": 30, "magnetic_order": "ferrimagnetic"}, "notes_on_the_results": {"notes": ["In 10²¹ V/m², Vzz comes out as −12.5 (asymmetry 0.08) at Pt. That isn't given as a value, since it's what is left of large parts that cancel, on which our codes have disagreed.", "By Löwdin's projections, O1's p orbital along the axis of Vzz holds 1.49 electrons, and the two across it 1.72 each on average; O2's p orbital along the axis of Vzz holds 1.49 electrons, and the two across it 1.76 each on average. These counts move charge from anions to cations, so they compare only between sites with like neighbours, and to about 0.03 electron. In our tests such counts followed large changes of a gradient, but not always those of about 10%.", "At Fe, a coarser mesh of k-points may change the gradient by up to a quarter, or by 0.04 × 10²¹ V/m² where it is small.", "The gradients are those of the magnetic state, whose order, uneven filling of the orbitals or slight distortion can give a site a gradient or an asymmetry that the structure's symmetry forbids. Where it makes a site's atoms differ, the largest is given. Vzz runs from −12.5 to −10.8 at Pt. An NQR line leaves out the hyperfine field of that order, which would split it.", "Where the asymmetry is near 1, Vzz's sign and axis say little.", "The remaining notes are on the crystal's structure and ground state.", "The electrons with a U may settle in several states, and this is the lowest that a search found in this cell.", "The crystal comes out as a metal with its U, which suits insulators: a U favours moments, and an order of charges or orbitals that would open a gap can be missed."]}, "run_times": {"this_property": ["r²SCAN+U single point with electric field gradients, 2 runs (12 atoms, spin-polarised): 41 s (9×9×9 k-mesh) and 74 s (1,372 k-points) on 16 vCPUs (AMD EPYC).", "r²SCAN+U single point (12 atoms, 9×9×9 k-mesh, spin-polarised): 60 s on 16 vCPUs (AMD EPYC).", "Together these used 47 vCPU-minutes."]}}